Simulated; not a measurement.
{"formula": "La3Rh2Sn4", "space_group": "C2/m", "property": "Bader charges", "method": {"name": "r²SCAN, with Bader's analysis of the density", "program": "our DFT code", "known_error": "In our tests on over 100 crystals, our DFT code's and VASP's mean charges of an element differed by 0.01 e in the median, and by about 0.3 e at most, in perchlorates, where our DFT code's match a calculation with all the electrons."}, "notes": ["Sites are numbered by element in the order of the structure's list, and are given only where an element's atoms differ by 0.05 e or more.", "A Bader charge is not an oxidation state: in a salt it's usually smaller, and in an alloy it also counts how the atoms share the space.", "Our own script averages the atoms' charges, and gives any maximum of the density on a bond between two like atoms of a non-metal or metalloid to those atoms.", "Electrons between the atoms, as in an electride, count as an atom's unless the density has a maximum there.", "The values leave out spin–orbit coupling."], "values": {"mean_charges_e": {"La": 1.43, "Rh": -0.96, "Sn": -0.59}, "charges_of_unlike_sites_e": {"La1": 1.36, "La2": 1.46, "Sn1": -0.37, "Sn2": -0.81}, "mean_basin_volumes_Å3": {"La": 24.2, "Rh": 22.6, "Sn": 29.6}}, "structure": {"cell": {"a": 11.863, "b": 4.639, "c": 8.948, "beta": 106.4}, "sites": [["La", "2a", 0, 0, 0], ["La", "4i", 0.3731, 0, 0.3139], ["Rh", "4i", 0.3003, 0, 0.6197], ["Sn", "4i", 0.0958, 0, 0.3935], ["Sn", "4i", 0.2925, 0, 0.9194]], "relaxed_in": "r²SCAN", "starting_structure": "a calculated one from the Alexandria database"}, "ground_state": {"method": "r²SCAN", "program": "our DFT code", "energy_above_hull_meV_per_atom": 30, "magnetic_order": "none"}, "run_times": {"this_property": ["Our DFT code, r²SCAN single point with Bader charges (9 atoms, 450 k-points): 23 s on 16 vCPUs (AMD EPYC)."]}}